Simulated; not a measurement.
{"material": "amorphous Al₄₂Te₅₈ oxide", "nominal_atomic_percent": {"Al": 15.05, "O": 64.16, "Te": 20.79}, "how_its_cells_were_made": "The learned potential PET-MAD-S 1.6 cooled 6 melts of about 101 atoms (starting temperature 3000 to 3600 K) at 65 to 80 K/ps, with its pressure corrected to DFT's, to 45% of their starting temperature, and then to 300 K in a few ps. VASP, in r²SCAN+rVV10 without spin, then relaxed each glass's atoms and volume at 0 K. Springs kept the hot anions from pairing. So fast a quench leaves more disorder than a real glass has, and the composition may really crystallise or unmix.", "cell": "Number 6 of 6. One cell's values scatter about the glass's.", "atoms_in_the_cell": {"Al": 16, "O": 66, "Te": 21}, "structure": {"method": "A learned potential's quench, last relaxed in r²SCAN+rVV10 by our DFT code.", "cubic_cell_side_angstrom": 11.457, "positions_angstrom": {"Al": [[0.93, 6.57, 5.42], [1.25, 8.42, 7.83], [5.45, 10.15, 11.03], [7.97, 2.79, 4.53], [3.93, 11.37, 3.95], [10.22, 10.72, 2.06], [11.13, 6.19, 10.3], [3.19, 0.41, 1.32], [4.19, 2.89, 9.8], [10.75, 4.74, 3.78], [3.87, 8.36, 5.97], [7.61, 6.58, 1.17], [6.48, 7.24, 6.32], [7.98, 5.67, 4.02], [4.51, 8.4, 8.58], [11.01, 1.44, 4.21]], "O": [[7.39, 9.22, 4.75], [5.36, 5.78, 6.55], [3.98, 4.8, 4.09], [5.4, 8.59, 0.34], [6.68, 4.34, 4.47], [7.92, 6.64, 5.47], [7.19, 10.46, 11.1], [3.93, 8.25, 2.65], [11.42, 7.88, 4.79], [6.46, 1.65, 0.53], [4.28, 1.28, 2.5], [5.29, 7.75, 4.82], [6.43, 6.29, 11.36], [11.13, 4.45, 2.0], [2.79, 8.18, 11.14], [0.66, 0.82, 5.56], [7.46, 7.23, 7.92], [2.27, 3.64, 5.75], [9.03, 4.14, 4.05], [10.95, 5.23, 5.64], [5.39, 3.41, 8.43], [3.45, 1.17, 5.12], [9.75, 10.37, 5.27], [6.96, 1.95, 3.29], [3.31, 9.81, 4.95], [2.78, 10.78, 2.71], [1.34, 5.97, 9.73], [8.51, 5.09, 1.13], [0.0, 7.33, 0.14], [2.99, 8.45, 7.66], [7.08, 6.6, 2.81], [9.08, 4.94, 7.67], [7.29, 2.52, 6.25], [5.04, 4.22, 10.72], [5.33, 8.41, 7.06], [11.07, 0.57, 2.74], [4.86, 9.94, 9.35], [8.62, 10.61, 2.79], [2.59, 3.59, 9.32], [1.17, 5.5, 3.9], [9.79, 6.31, 3.34], [9.62, 2.17, 8.6], [7.78, 3.65, 10.17], [10.63, 4.58, 10.78], [7.79, 11.28, 6.91], [4.11, 11.13, 0.07], [9.31, 1.56, 4.69], [3.34, 2.35, 11.38], [8.43, 8.13, 0.92], [1.44, 1.08, 9.5], [0.72, 8.92, 9.44], [10.93, 9.1, 2.44], [6.94, 1.21, 9.05], [9.85, 6.9, 9.35], [2.54, 7.45, 5.13], [1.55, 0.78, 0.75], [4.19, 1.22, 9.09], [9.9, 10.52, 0.29], [0.91, 6.77, 7.21], [0.35, 4.06, 8.05], [9.33, 9.22, 7.94], [0.39, 9.59, 6.85], [0.18, 3.12, 4.15], [4.61, 6.95, 9.59], [5.5, 10.61, 3.77], [2.74, 11.17, 7.4]], "Te": [[5.12, 4.24, 5.54], [8.46, 1.87, 9.98], [10.29, 10.59, 7.12], [8.02, 11.09, 4.52], [6.0, 8.76, 3.38], [8.68, 9.32, 10.94], [2.4, 8.85, 3.51], [6.33, 4.77, 9.46], [6.48, 1.09, 7.19], [1.99, 5.08, 8.25], [5.75, 2.51, 1.94], [1.49, 2.24, 11.0], [2.19, 1.39, 6.52], [4.56, 6.96, 0.04], [10.32, 3.85, 6.85], [2.14, 3.86, 3.9], [9.84, 3.87, 0.84], [9.91, 8.17, 3.75], [3.07, 11.21, 9.35], [1.06, 8.84, 11.28], [9.27, 7.07, 7.54]]}}, "density": {"method": "The volume that VASP's r²SCAN+rVV10 gave after the learned potential's quench.", "known_error": "It was 4% from the measured density (root mean square) in 45 oxide glasses and dense films.", "g_per_cm3": 4.6}, "thermal_conductivity": {"method": "Calculated by the harmonic theory of Allen and Feldman, in r²SCAN+rVV10 without spin, by our plane-wave PAW DFT code. That relaxed the cell's atoms again at its volume, to 0.003 eV/Å, and found its force constants by perturbation theory, at 500 eV and Γ. They were interpolated to 4×4×4 wavevectors, with the long-ranged forces of the Born charges. A mode's diffusivity sums its couplings to the others by the heat flux, and we gave that sum's delta function a Gaussian's standard deviation of 1.1 meV, which is four spacings of the lower half of the modes. The modes have Bose–Einstein statistics, and the structure is frozen at every temperature. Anharmonicity, the long free paths of sound waves, any electrons' heat and a film's interfaces are left out.", "known_error": "It usually reads low, and it failed its check on films. For about 55 bulk oxide glasses at room temperature, it gave a median 0.8 of the measured value, and 0.65 to 1.1 for eight in ten. About a quarter of those were measured as diffusivities, which we multiplied by our own heat capacities. For 19 oxide and nitride films the median was 0.8 too, but that range was 0.5 to 1.6, and it predicted the changes between one laboratory's films no better than assuming none. In–Zn and In–Ga–Zn oxides read 0.45 to 0.75, and no oxide of Hf or Zr could be checked. Other temperatures are nearly unchecked, and the cold values can be much lower still, as Si₃N₄'s was at 100 K.", "cautions": ["Some of these results are doubtful; see the notes after them."], "at_300_k_w_per_m_k": 0.574, "along_x_y_and_z_at_300_k_w_per_m_k": [0.587, 0.564, 0.571], "by_temperature_w_per_m_k": {"100 K": 0.31, "150 K": 0.412, "200 K": 0.485, "250 K": 0.536, "300 K": 0.574, "400 K": 0.623, "500 K": 0.651, "600 K": 0.668}, "notes_on_the_results": {"cautions": ["In this cell, some interpolated modes away from Γ are imaginary, and are left out."]}}, "dielectric_response": {"method": "Perturbation theory in r²SCAN+rVV10 by our DFT code, on a shifted 2×2×2 mesh, with the ions' part from the harmonic modes at Γ. One soft mode can dominate that part in a cell.", "known_error": "These weren't themselves checked against measurements. In 356 oxide cells both constants were a median 2% above those of a method in VASP, whose static constant erred by about 25% against measured oxides. That one was 1.6 to 1.8 times too high for five of nine films with much La or Zr, and only 0.4 to 0.6 of the four highest measured constants, those of Nb₂O₅, SrTa₂O₆, LaLuO₃ and a bismuth borate.", "electronic_dielectric_constant": 3.61, "static_dielectric_constant": 11.3, "mean_born_charges_e": {"Al": 2.99, "O": -1.92, "Te": 3.74}}, "run_times": ["r²SCAN+rVV10 relaxation, perturbation theory with a field and Allen–Feldman sums in our DFT code (103 atoms): 588 s on 16 vCPUs (AMD EPYC)."]}